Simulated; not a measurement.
{"formula": "Mn5GeBr12", "space_group": "C2/m", "property": "magnetic ground state among collinear orders", "method": {"name": "r²SCAN+U+rVV10 (U = 1.7 eV on Mn)", "program": "dft", "known_error": "On oxides and halides with a U in our tests, it told rightly whether a magnet has a net moment or is an antiferromagnet in 158 of 184, missed measured ordered moments by 0.3 μB on average, and gave an order to 10 of 11 that really have none. Its competing phases and elements may have used any of our builds. Put on one zero, their energies agreed within 0.13 meV per atom in nine of ten, but about one magnetic run in fifty ended in another state."}, "notes": ["The moments are spins alone, and a site's is that within a sphere whose radius is about 0.4 of its atom's shortest bond.", "A label such as Mn1 counts that element's sites, in the structure's order.", "In our tests on five chlorides and bromides, the gap in r²SCAN with a U was up to 1.5 eV too narrow."], "caution": "Some of these results are doubtful; see the notes after them.", "values": {"magnetic_order": "ferrimagnetic", "kind_of_order_is_decided_in_this_method": false, "net_moment_μB_per_formula_unit": 5.0, "magnetisation_T": 0.12, "site_moments_μB": {"Mn1": 4.57, "Mn2": 4.57, "Mn3": -4.56, "Br1": -0.05, "Br2": 0.06, "Br3": 0.06, "Br4": -0.05}, "list_of_orders": [{"order": "the ground state's order (spins opposed in none of the Mn2–Mn2 pairs at 3.89 Å, none of the Mn3–Mn3 pairs at 3.89 Å and all of the Mn1–Mn3 pairs at 6.65 Å)", "energy_meV_per_magnetic_atom": -0.7}, {"order": "spins opposed in none of the Mn2–Mn2 pairs at 3.89 Å, none of the Mn3–Mn3 pairs at 3.89 Å and half of the Mn1–Mn3 pairs at 6.65 Å", "energy_meV_per_magnetic_atom": -0.4}, {"order": "parallel spins", "energy_meV_per_magnetic_atom": 0}, {"order": "spins opposed in all of the Mn2–Mn2 pairs at 3.89 Å, none of the Mn3–Mn3 pairs at 3.89 Å and all of the Mn1–Mn3 pairs at 6.65 Å", "energy_meV_per_magnetic_atom": 0.9}]}, "structure": {"cell": {"a": 6.734, "b": 11.664, "c": 12.716, "beta": 100.17}, "sites": [["Mn", "2a", 0, 0, 0], ["Mn", "4g", 0, 0.3335, 0], ["Mn", "4h", 0, 0.1667, 0.5], ["Ge", "2d", 0, 0.5, 0.5], ["Br", "4i", 0.1962, 0, 0.6238], ["Br", "4i", 0.3737, 0, 0.1207], ["Br", "8j", 0.1267, 0.1666, 0.8799], ["Br", "8j", 0.2139, 0.3274, 0.6238]], "relaxed_in": "r²SCAN+U+rVV10 (U = 1.7 eV on Mn)", "starting_structure": "a guess, made by putting other elements into a known structure and scaling its cell"}, "ground_state": {"method": "r²SCAN+U+rVV10", "program": "dft", "energy_above_hull_meV_per_atom": 3}, "notes_on_the_results": {"notes": ["By their coarse meshes of k-points, the list's energies can be several meV off.", "The crystal's relaxation moved far from the starting structure.", "The magnetic order is undecided, since the lowest states are too close to rank with confidence. One of them has opposed spins and no net moment, and the values are for another. Spins are parallel out to 3.89 Å, and opposed in all of the Mn1–Mn3 pairs at 6.65 Å and in all of the Mn2–Mn3 pairs at 6.65 Å.", "This is the lowest state found from 36 collinear starts. The list's distances and energies, per Mn, are from rougher runs with fewer k-points, on the structure relaxed from parallel spins. With the full k-points, and relaxed only where that promised a gain, this state lies 0.7 meV per Mn below parallel spins. Relaxing this order promised next to no gain, so its structure is the one to which the parallel start relaxed. In the rougher runs, an opposed order at +1.5 meV per Mn has a gap in r²SCAN+U+rVV10 that is 0.38 eV wider than parallel spins'. The list leaves out further states, from +0.4 up."]}}